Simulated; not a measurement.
{"material": "amorphous Sc₂Ti₂O₇ on AlGaAs₂", "family": "amorphous insulators on silicon, germanium and other cubic channels", "design": {"channel": "AlGaAs2", "host": "Ti", "guest": "Sc", "share": 0.5, "nitrogen": 0}, "what": "one periodic stack of amorphous Sc₂Ti₂O₇ and AlGaAs₂(001), with two interfaces", "formula": "Al24Ga24Sc24Ti24As40O96", "method": "A stack is periodic, with two abrupt interfaces on AlGaAs₂(001), and has no native oxide, interlayer, hydrogen or fixed charge. Both of the channel's faces end in Al and Ga. The insulator has just enough extra anions to take the electrons of the faces' cut bonds. The channel is an unstrained, ordered cell of eight atoms, and not a random alloy. The insulator was melted and quenched between the faces by the learned potential PET-MAD, with every mass set to 25 u, under restraints that keep the channel whole, its back bonds free of anions, the anions apart and the film unpolarised. Then r²SCAN relaxed it for up to about eight steps at one k-point, with the channel's inner planes held, and lined up the two sides by the potentials at their atoms. The insulator's edges are medians over 6 cells of the glass alone, which PET-MAD quenched and r²SCAN relaxed. They are from PBE0 with 1/ε∞ of exact exchange, in one snapshot of PET-MAD's zero-point and 300 K vibrations. The channel's edges are HSE06's at r²SCAN's lattice, with the valence edge raised as spin–orbit coupling raises r²SCAN's. The code is our DFT code, but for the channel's lattice and spin–orbit shift and the glass's ε∞, which are VASP's.", "check_against_measurements": {"summary": "This method failed its check, against internal photoemission from one group on 12 channels and photoemission from seven groups on silicon. Between channels, a change in the insulator's conduction edge over the channel's valence edge was 0.68 eV off (root mean square), where 0.5 was allowed and predicting no change gives 0.70. A change of insulator was 0.69 eV off for electrons, against 0.64, and 0.87 for holes, against 0.92. Without silica, both were about twice as far off as predicting no change. Against internal photoemission, the conduction edges of insulators other than silica lay 0.5 eV too low on silicon, on average, and 0.5 eV too high on germanium. Barriers for holes were 0.7 eV too high on average, and Al₂O₃'s and HfO₂'s on silicon 0.9 to 2.3 eV too high. Nine of the alloy channels weren't compared, SiGe among them. The channel's gap, which the barrier for electrons subtracts, is unchecked, as are the density, the permittivity and the bonds.", "properties": {}}, "caveats": ["The potential feels no long-range field, and it sets where the ions near the interface end up, and so the interface's dipole. Melting eight pairs again in r²SCAN moved their mean barriers by up to 0.7 eV, and the standard errors leave that out.", "A stack has a gap if r²SCAN gives it over 0.3 eV at its one k-point. The others are averaged in, and the mean is unsound if they are the majority.", "By our own rule, a cell is partly crystallised if its cations' strongest Bragg peak is over half a perfect crystal's. Glassy ones have 0.15 to 0.4 of it, and some lie between.", "The hybrid's gaps of these glasses can miss those of real films by about 2 eV either way. Silica's is 9.9 eV against a measured 8.9 (Afanas'ev and Stesmans, 2000)."], "this_stack": {"electron_barrier_ev": 0.519, "hole_barrier_ev": 2.833, "r2scan_gap_at_one_k_point_ev": 1.371}, "mean_of_all_stacks": {"electron_barrier_ev": 0.323, "hole_barrier_ev": 3.029, "percent_with_a_gap": 100.0}, "partly_crystallised": false, "strongest_bragg_peak_of_the_cations": 0.261, "mean_atom_of_the_channel_faces": {"bonds_to_insulator_anions": 2.0, "bonds_to_insulator_cations": 0.0, "bonds_along_the_face": 0.0, "share_with_under_four_bonds": 0.0}, "largest_force_left_ev_angstrom": 0.066, "quench_ps": 13.8, "structure_from_learned_potential": {"lattice_angstrom": [[11.347, 0.0, 0.0], [0.0, 11.347, 0.0], [0.0, 0.0, 31.541]], "sites_fractional": [["Al", 0.0181, 0.0214, 0.4465], ["Ga", 0.2313, 0.2259, 0.4416], ["Al", 0.0325, 0.516, 0.4602], ["Ga", 0.2263, 0.7273, 0.4542], ["Al", 0.5202, 0.0316, 0.4475], ["Ga", 0.7219, 0.2507, 0.4451], ["Al", 0.5331, 0.5339, 0.4499], ["Ga", 0.741, 0.7425, 0.4567], ["As", 0.1257, 0.3835, 0.4058], ["As", 0.3804, 0.127, 0.3997], ["As", 0.1306, 0.8751, 0.4063], ["As", 0.3771, 0.6307, 0.4087], ["As", 0.6222, 0.39, 0.4003], ["As", 0.8763, 0.1404, 0.4051], ["As", 0.6311, 0.8791, 0.4082], ["As", 0.886, 0.6282, 0.4125], ["Al", 0.0023, 0.2585, 0.3598], ["Ga", 0.2531, 0.9968, 0.3592], ["Al", 0.0002, 0.7514, 0.3623], ["Ga", 0.2557, 0.5017, 0.361], ["Al", 0.5025, 0.2563, 0.3575], ["Ga", 0.7553, 0.003, 0.3616], ["Al", 0.5029, 0.7562, 0.362], ["Ga", 0.7625, 0.509, 0.3611], ["As", 0.1246, 0.125, 0.3148], ["As", 0.3754, 0.375, 0.3148], ["As", 0.1246, 0.625, 0.3148], ["As", 0.3754, 0.875, 0.3148], ["As", 0.6246, 0.125, 0.3148], ["As", 0.8754, 0.375, 0.3148], ["As", 0.6246, 0.625, 0.3148], ["As", 0.8754, 0.875, 0.3148], ["Al", 0.0, 0.0, 0.2698], ["Ga", 0.25, 0.25, 0.2698], ["Al", 0.0, 0.5, 0.2698], ["Ga", 0.25, 0.75, 0.2698], ["Al", 0.5, 0.0, 0.2698], ["Ga", 0.75, 0.25, 0.2698], ["Al", 0.5, 0.5, 0.2698], ["Ga", 0.75, 0.75, 0.2698], ["As", 0.1246, 0.375, 0.2249], ["As", 0.3754, 0.125, 0.2249], ["As", 0.1246, 0.875, 0.2249], ["As", 0.3754, 0.625, 0.2249], ["As", 0.6246, 0.375, 0.2249], ["As", 0.8754, 0.125, 0.2249], ["As", 0.6246, 0.875, 0.2249], ["As", 0.8754, 0.625, 0.2249], ["Al", 0.0, 0.25, 0.1799], ["Ga", 0.25, 0.0, 0.1799], ["Al", 0.0, 0.75, 0.1799], ["Ga", 0.25, 0.5, 0.1799], ["Al", 0.5, 0.25, 0.1799], ["Ga", 0.75, 0.0, 0.1799], ["Al", 0.5, 0.75, 0.1799], ["Ga", 0.75, 0.5, 0.1799], ["As", 0.1246, 0.125, 0.1349], ["As", 0.3754, 0.375, 0.1349], ["As", 0.1246, 0.625, 0.1349], ["As", 0.3754, 0.875, 0.1349], ["As", 0.6246, 0.125, 0.1349], ["As", 0.8754, 0.375, 0.1349], ["As", 0.6246, 0.625, 0.1349], ["As", 0.8754, 0.875, 0.1349], ["Al", 0.9918, 0.0043, 0.0892], ["Ga", 0.2503, 0.2492, 0.0913], ["Al", 0.9988, 0.5011, 0.0878], ["Ga", 0.2528, 0.7465, 0.0881], ["Al", 0.5027, 0.9923, 0.0883], ["Ga", 0.7518, 0.2502, 0.0885], ["Al", 0.5016, 0.4995, 0.0891], ["Ga", 0.7466, 0.7538, 0.0866], ["As", 0.1293, 0.3717, 0.0451], ["As", 0.3743, 0.1224, 0.0477], ["As", 0.1187, 0.8749, 0.0483], ["As", 0.3845, 0.6205, 0.0402], ["As", 0.6229, 0.3717, 0.0436], ["As", 0.8673, 0.1271, 0.0394], ["As", 0.6147, 0.867, 0.0368], ["As", 0.8695, 0.6233, 0.0411], ["Al", 0.0262, 0.2315, 0.9989], ["Ga", 0.2282, 0.0155, 0.0065], ["Al", 0.9965, 0.759, 0.0003], ["Ga", 0.2864, 0.46, 0.0014], ["Al", 0.4909, 0.2457, 0.0005], ["Ga", 0.6987, 0.0362, 0.9961], ["Al", 0.5199, 0.7084, 0.9848], ["Ga", 0.7295, 0.5089, 0.9965], ["O", 0.4226, 0.9677, 0.4829], ["Ti", 0.8666, 0.9459, 0.5243], ["Ti", 0.5524, 0.4203, 0.6897], ["Sc", 0.7557, 0.887, 0.7202], ["O", 0.7084, 0.0984, 0.7326], ["O", 0.978, 0.3139, 0.9559], ["O", 0.9993, 0.5283, 0.9082], ["O", 0.5352, 0.2782, 0.8914], ["Sc", 0.3885, 0.3007, 0.7626], ["Sc", 0.0013, 0.4157, 0.7356], ["O", 0.5099, 0.4598, 0.636], ["O", 0.6303, 0.5579, 0.7062], ["O", 0.1772, 0.677, 0.6775], ["O", 0.578, 0.3191, 0.5562], ["O", 0.0957, 0.6644, 0.9766], ["Sc", 0.4981, 0.789, 0.8066], ["O", 0.9093, 0.9352, 0.4695], ["O", 0.0732, 0.5146, 0.5786], ["O", 0.6253, 0.7851, 0.8496], ["O", 0.852, 0.3246, 0.7555], ["O", 0.1578, 0.7768, 0.5924], ["O", 0.6114, 0.592, 0.9663], ["O", 0.4512, 0.4029, 0.8107], ["O", 0.2385, 0.2496, 0.7311], ["Ti", 0.5748, 0.3183, 0.8343], ["O", 0.283, 0.7697, 0.5088], ["Sc", 0.1867, 0.8068, 0.836], ["O", 0.2808, 0.4659, 0.5523], ["O", 0.2403, 0.4932, 0.945], ["Sc", 0.1549, 0.0792, 0.9177], ["O", 0.3739, 0.7806, 0.7468], ["O", 0.6648, 0.0389, 0.8523], ["Sc", 0.6081, 0.4675, 0.9106], ["O", 0.9961, 0.3298, 0.6794], ["Ti", 0.5128, 0.0087, 0.6662], ["O", 0.5505, 0.2921, 0.7336], ["Sc", 0.347, 0.0639, 0.8329], ["O", 0.579, 0.1432, 0.9729], ["O", 0.5431, 0.5614, 0.556], ["O", 0.9195, 0.8473, 0.9659], ["O", 0.4518, 0.0214, 0.7187], ["O", 0.2132, 0.1128, 0.6382], ["O", 0.7922, 0.745, 0.6832], ["O", 0.8765, 0.3679, 0.5811], ["O", 0.1216, 0.1175, 0.4713], ["O", 0.2119, 0.3882, 0.6416], ["Sc", 0.5817, 0.0966, 0.9075], ["Ti", 0.6448, 0.7042, 0.5475], ["O", 0.1471, 0.5115, 0.7322], ["O", 0.9319, 0.6983, 0.5841], ["O", 0.9872, 0.0529, 0.9139], ["Ti", 0.1448, 0.3222, 0.8465], ["O", 0.4759, 0.1827, 0.8067], ["O", 0.8661, 0.8658, 0.873], ["O", 0.0196, 0.9313, 0.6402], ["O", 0.4075, 0.4536, 0.7166], ["Sc", 0.384, 0.5575, 0.8345], ["O", 0.4448, 0.5078, 0.8909], ["Sc", 0.2079, 0.1431, 0.5305], ["O", 0.0205, 0.928, 0.5423], ["O", 0.8373, 0.1106, 0.527], ["O", 0.3056, 0.0052, 0.5583], ["O", 0.2294, 0.0009, 0.7807], ["Ti", 0.9145, 0.397, 0.9157], ["Ti", 0.3866, 0.8833, 0.5276], ["O", 0.181, 0.7315, 0.8951], ["Ti", 0.7341, 0.8929, 0.8415], ["Ti", 0.0065, 0.8436, 0.5921], ["Sc", 0.207, 0.6426, 0.5523], ["Sc", 0.0707, 0.6858, 0.732], ["Sc", 0.2607, 0.5221, 0.6855], ["O", 0.952, 0.3164, 0.864], ["O", 0.4484, 0.7817, 0.9458], ["O", 0.523, 0.807, 0.5372], ["Sc", 0.336, 0.3765, 0.9111], ["O", 0.7585, 0.8015, 0.513], ["O", 0.4884, 0.6205, 0.7832], ["O", 0.2016, 0.2508, 0.8966], ["O", 0.6342, 0.6243, 0.4769], ["O", 0.7114, 0.3397, 0.6831], ["O", 0.8407, 0.5225, 0.6396], ["Sc", 0.8516, 0.3193, 0.6424], ["O", 0.4017, 0.9327, 0.6344], ["O", 0.3048, 0.2511, 0.4934], ["O", 0.2231, 0.9048, 0.6976], ["O", 0.6689, 0.4364, 0.8541], ["O", 0.6008, 0.7874, 0.7325], ["O", 0.1319, 0.1327, 0.9819], ["Sc", 0.2813, 0.7811, 0.6437], ["Sc", 0.6078, 0.0669, 0.7896], ["Sc", 0.1234, 0.1494, 0.7715], ["O", 0.2339, 0.4508, 0.8535], ["O", 0.9559, 0.1224, 0.8021], ["O", 0.702, 0.2376, 0.8028], ["Ti", 0.3436, 0.096, 0.6099], ["O", 0.4369, 0.0206, 0.8895], ["O", 0.1311, 0.6177, 0.4831], ["Ti", 0.065, 0.9524, 0.6942], ["O", 0.9761, 0.4142, 0.494], ["O", 0.0599, 0.105, 0.7126], ["O", 0.4723, 0.146, 0.6428], ["O", 0.0505, 0.3253, 0.7921], ["Ti", 0.3335, 0.9315, 0.7428], ["O", 0.4211, 0.6648, 0.6707], ["O", 0.7687, 0.4359, 0.9418], ["O", 0.241, 0.219, 0.8167], ["O", 0.6152, 0.136, 0.4715], ["O", 0.8247, 0.152, 0.6279], ["O", 0.7291, 0.917, 0.784], ["O", 0.3573, 0.7449, 0.842], ["O", 0.9663, 0.8592, 0.7232], ["O", 0.0934, 0.2588, 0.5577], ["Ti", 0.7489, 0.0202, 0.6144], ["Ti", 0.493, 0.6131, 0.6138], ["Ti", 0.6434, 0.4441, 0.5285], ["O", 0.5114, 0.4288, 0.4897], ["Ti", 0.1713, 0.3868, 0.5847], ["O", 0.1211, 0.7304, 0.7876], ["Sc", 0.1508, 0.2357, 0.6772], ["O", 0.6326, 0.0551, 0.5776], ["O", 0.8355, 0.9112, 0.5856], ["O", 0.7316, 0.0081, 0.938], ["Sc", 0.9265, 0.2877, 0.529], ["Ti", 0.7927, 0.5967, 0.6897], ["O", 0.3219, 0.2325, 0.5749], ["O", 0.3963, 0.3445, 0.9728], ["O", 0.4547, 0.9578, 0.7969], ["O", 0.2186, 0.9696, 0.8666], ["Sc", 0.4017, 0.3478, 0.5336], ["Sc", 0.3442, 0.8683, 0.9104], ["Ti", 0.4999, 0.6713, 0.7272], ["Ti", 0.1319, 0.6082, 0.9267], ["Ti", 0.8799, 0.9434, 0.9234], ["Sc", 0.6669, 0.1704, 0.5329], ["O", 0.2556, 0.9632, 0.9521], ["O", 0.7639, 0.5561, 0.5475], ["O", 0.6734, 0.9604, 0.664], ["O", 0.6221, 0.7107, 0.605], ["Ti", 0.7114, 0.2533, 0.7358], ["O", 0.7467, 0.3221, 0.5001], ["O", 0.9165, 0.5741, 0.7271], ["Ti", 0.893, 0.2573, 0.8099], ["Ti", 0.8962, 0.5446, 0.5843], ["O", 0.3515, 0.6689, 0.5939]]}, "structure_after_r2scan": {"lattice_angstrom": [[11.347, 0.0, 0.0], [0.0, 11.347, 0.0], [0.0, 0.0, 31.541]], "sites_fractional": [["Al", 0.0145, 0.0183, 0.4471], ["Ga", 0.2284, 0.2237, 0.4422], ["Al", 0.0289, 0.5109, 0.4607], ["Ga", 0.2223, 0.7228, 0.4547], ["Al", 0.517, 0.0273, 0.4474], ["Ga", 0.7197, 0.2455, 0.4456], ["Al", 0.531, 0.5295, 0.4504], ["Ga", 0.7375, 0.7382, 0.4574], ["As", 0.1247, 0.3814, 0.4063], ["As", 0.3774, 0.1255, 0.4003], ["As", 0.1293, 0.8725, 0.4072], ["As", 0.3748, 0.6282, 0.4095], ["As", 0.6217, 0.3868, 0.401], ["As", 0.8744, 0.1382, 0.4056], ["As", 0.6297, 0.8758, 0.4086], ["As", 0.8834, 0.6258, 0.4134], ["Al", 0.001, 0.2573, 0.3599], ["Ga", 0.2513, 0.9949, 0.3592], ["Al", 0.9984, 0.7499, 0.3626], ["Ga", 0.2545, 0.5004, 0.3609], ["Al", 0.5003, 0.2545, 0.3578], ["Ga", 0.7534, 0.0007, 0.3615], ["Al", 0.5007, 0.7541, 0.362], ["Ga", 0.7613, 0.5072, 0.3611], ["As", 0.1246, 0.125, 0.3148], ["As", 0.3754, 0.375, 0.3148], ["As", 0.1246, 0.625, 0.3148], ["As", 0.3754, 0.875, 0.3148], ["As", 0.6246, 0.125, 0.3148], ["As", 0.8754, 0.375, 0.3148], ["As", 0.6246, 0.625, 0.3148], ["As", 0.8754, 0.875, 0.3148], ["Al", 0.0, 0.0, 0.2698], ["Ga", 0.25, 0.25, 0.2698], ["Al", 0.0, 0.5, 0.2698], ["Ga", 0.25, 0.75, 0.2698], ["Al", 0.5, 0.0, 0.2698], ["Ga", 0.75, 0.25, 0.2698], ["Al", 0.5, 0.5, 0.2698], ["Ga", 0.75, 0.75, 0.2698], ["As", 0.1246, 0.375, 0.2249], ["As", 0.3754, 0.125, 0.2249], ["As", 0.1246, 0.875, 0.2249], ["As", 0.3754, 0.625, 0.2249], ["As", 0.6246, 0.375, 0.2249], ["As", 0.8754, 0.125, 0.2249], ["As", 0.6246, 0.875, 0.2249], ["As", 0.8754, 0.625, 0.2249], ["Al", 0.0, 0.25, 0.1799], ["Ga", 0.25, 0.0, 0.1799], ["Al", 0.0, 0.75, 0.1799], ["Ga", 0.25, 0.5, 0.1799], ["Al", 0.5, 0.25, 0.1799], ["Ga", 0.75, 0.0, 0.1799], ["Al", 0.5, 0.75, 0.1799], ["Ga", 0.75, 0.5, 0.1799], ["As", 0.1246, 0.125, 0.1349], ["As", 0.3754, 0.375, 0.1349], ["As", 0.1246, 0.625, 0.1349], ["As", 0.3754, 0.875, 0.1349], ["As", 0.6246, 0.125, 0.1349], ["As", 0.8754, 0.375, 0.1349], ["As", 0.6246, 0.625, 0.1349], ["As", 0.8754, 0.875, 0.1349], ["Al", 0.9916, 0.0045, 0.0895], ["Ga", 0.2502, 0.2489, 0.0917], ["Al", 0.9989, 0.5006, 0.0881], ["Ga", 0.2533, 0.7462, 0.0889], ["Al", 0.502, 0.9925, 0.0884], ["Ga", 0.7517, 0.2504, 0.0889], ["Al", 0.5011, 0.5, 0.089], ["Ga", 0.7463, 0.7535, 0.0874], ["As", 0.1284, 0.3704, 0.0453], ["As", 0.3726, 0.1217, 0.0477], ["As", 0.1191, 0.8742, 0.0494], ["As", 0.3832, 0.6223, 0.0403], ["As", 0.6223, 0.3707, 0.0438], ["As", 0.867, 0.1269, 0.0397], ["As", 0.6149, 0.8659, 0.0375], ["As", 0.8676, 0.6217, 0.0418], ["Al", 0.0256, 0.2304, 0.9992], ["Ga", 0.2266, 0.014, 0.0069], ["Al", 0.9943, 0.7593, 0.0027], ["Ga", 0.2855, 0.4601, 0.0028], ["Al", 0.4896, 0.2452, 0.0011], ["Ga", 0.6989, 0.0356, 0.9976], ["Al", 0.5207, 0.7094, 0.9857], ["Ga", 0.7276, 0.5081, 0.9969], ["O", 0.4202, 0.9633, 0.4832], ["Ti", 0.8619, 0.9393, 0.525], ["Ti", 0.5501, 0.4121, 0.691], ["Sc", 0.7469, 0.8797, 0.7219], ["O", 0.7028, 0.0897, 0.7357], ["O", 0.9759, 0.3137, 0.9566], ["O", 0.9947, 0.5287, 0.9089], ["O", 0.5467, 0.2745, 0.8922], ["Sc", 0.3847, 0.2952, 0.7648], ["Sc", 0.9968, 0.4091, 0.7365], ["O", 0.5089, 0.453, 0.6374], ["O", 0.6267, 0.55, 0.7077], ["O", 0.1714, 0.6682, 0.6782], ["O", 0.5753, 0.3136, 0.5567], ["O", 0.0925, 0.6664, 0.9776], ["Sc", 0.4968, 0.783, 0.8057], ["O", 0.9058, 0.9324, 0.4705], ["O", 0.0669, 0.5111, 0.5795], ["O", 0.6188, 0.7738, 0.8508], ["O", 0.8484, 0.3178, 0.757], ["O", 0.1504, 0.7673, 0.5932], ["O", 0.6093, 0.5908, 0.9673], ["O", 0.4437, 0.3966, 0.8131], ["O", 0.2341, 0.2438, 0.7318], ["Ti", 0.5745, 0.3168, 0.8353], ["O", 0.2795, 0.7646, 0.5095], ["Sc", 0.1858, 0.8031, 0.8369], ["O", 0.2747, 0.4606, 0.5535], ["O", 0.2336, 0.4923, 0.9466], ["Sc", 0.1526, 0.0738, 0.9183], ["O", 0.3696, 0.7741, 0.7477], ["O", 0.6642, 0.0257, 0.8549], ["Sc", 0.605, 0.4651, 0.9114], ["O", 0.991, 0.3214, 0.6809], ["Ti", 0.5051, 0.999, 0.6657], ["O", 0.5504, 0.2897, 0.7377], ["Sc", 0.3474, 0.0598, 0.8335], ["O", 0.5786, 0.1419, 0.9743], ["O", 0.5352, 0.5553, 0.5569], ["O", 0.9158, 0.8497, 0.9693], ["O", 0.442, 0.0126, 0.7178], ["O", 0.2087, 0.1055, 0.6385], ["O", 0.7868, 0.7387, 0.6848], ["O", 0.8745, 0.3601, 0.5824], ["O", 0.1175, 0.115, 0.4723], ["O", 0.2052, 0.3818, 0.6424], ["Sc", 0.5827, 0.0935, 0.9092], ["Ti", 0.6387, 0.6982, 0.5479], ["O", 0.143, 0.5051, 0.7335], ["O", 0.9231, 0.6905, 0.5875], ["O", 0.985, 0.0467, 0.9137], ["Ti", 0.1425, 0.3185, 0.847], ["O", 0.4764, 0.1771, 0.8086], ["O", 0.8601, 0.8525, 0.8765], ["O", 0.0139, 0.9245, 0.6411], ["O", 0.4036, 0.4433, 0.7175], ["Sc", 0.3796, 0.5536, 0.8362], ["O", 0.4394, 0.5024, 0.8927], ["Sc", 0.2065, 0.1396, 0.5304], ["O", 0.0149, 0.9164, 0.5433], ["O", 0.834, 0.1049, 0.5289], ["O", 0.3011, 0.9995, 0.5584], ["O", 0.2277, 0.9962, 0.7822], ["Ti", 0.9114, 0.3961, 0.9164], ["Ti", 0.3823, 0.8789, 0.5276], ["O", 0.1789, 0.7271, 0.8954], ["Ti", 0.7304, 0.8789, 0.8437], ["Ti", 0.9994, 0.835, 0.5933], ["Sc", 0.2022, 0.6363, 0.5522], ["Sc", 0.0675, 0.6792, 0.7331], ["Sc", 0.2562, 0.5138, 0.6864], ["O", 0.9481, 0.3139, 0.865], ["O", 0.4521, 0.7844, 0.9464], ["O", 0.5174, 0.8015, 0.5392], ["Sc", 0.327, 0.3764, 0.9132], ["O", 0.7543, 0.7963, 0.5141], ["O", 0.4816, 0.6123, 0.7834], ["O", 0.1976, 0.2478, 0.897], ["O", 0.6303, 0.6204, 0.4788], ["O", 0.7067, 0.3291, 0.6847], ["O", 0.8343, 0.5131, 0.641], ["Sc", 0.8474, 0.3113, 0.6435], ["O", 0.3946, 0.9233, 0.6342], ["O", 0.3021, 0.2492, 0.4941], ["O", 0.2153, 0.895, 0.6991], ["O", 0.6616, 0.4409, 0.8538], ["O", 0.5955, 0.7797, 0.7345], ["O", 0.1307, 0.131, 0.982], ["Sc", 0.2743, 0.7711, 0.6436], ["Sc", 0.6095, 0.0604, 0.7937], ["Sc", 0.1212, 0.1437, 0.7724], ["O", 0.2293, 0.4483, 0.8541], ["O", 0.9555, 0.1172, 0.8039], ["O", 0.7034, 0.2309, 0.8062], ["Ti", 0.3384, 0.0892, 0.6099], ["O", 0.4355, 0.0211, 0.8906], ["O", 0.128, 0.6125, 0.484], ["Ti", 0.0587, 0.9456, 0.6952], ["O", 0.9721, 0.4112, 0.4954], ["O", 0.0561, 0.0983, 0.7141], ["O", 0.4671, 0.1376, 0.6432], ["O", 0.0478, 0.3195, 0.7929], ["Ti", 0.3265, 0.9242, 0.7431], ["O", 0.4141, 0.6557, 0.6721], ["O", 0.7664, 0.4344, 0.9419], ["O", 0.2405, 0.2159, 0.817], ["O", 0.6133, 0.1301, 0.472], ["O", 0.8209, 0.1431, 0.63], ["O", 0.7263, 0.9056, 0.7863], ["O", 0.3556, 0.7405, 0.8421], ["O", 0.9623, 0.8523, 0.7245], ["O", 0.0908, 0.2542, 0.5582], ["Ti", 0.743, 0.0134, 0.6154], ["Ti", 0.4886, 0.6035, 0.6133], ["Ti", 0.6406, 0.4365, 0.5283], ["O", 0.5089, 0.4242, 0.4904], ["Ti", 0.1636, 0.3832, 0.5854], ["O", 0.1186, 0.7266, 0.7884], ["Sc", 0.1465, 0.2279, 0.678], ["O", 0.6271, 0.051, 0.579], ["O", 0.8294, 0.9046, 0.5866], ["O", 0.7315, 0.0067, 0.9397], ["Sc", 0.924, 0.2815, 0.5291], ["Ti", 0.7881, 0.5901, 0.6907], ["O", 0.3211, 0.2254, 0.5753], ["O", 0.3945, 0.3444, 0.9735], ["O", 0.4551, 0.953, 0.7978], ["O", 0.2192, 0.9653, 0.8675], ["Sc", 0.3981, 0.3442, 0.5348], ["Sc", 0.3452, 0.8673, 0.911], ["Ti", 0.4935, 0.6628, 0.7277], ["Ti", 0.1265, 0.6077, 0.9281], ["Ti", 0.877, 0.9389, 0.925], ["Sc", 0.6636, 0.164, 0.5333], ["O", 0.2531, 0.9587, 0.9528], ["O", 0.7574, 0.5484, 0.5492], ["O", 0.667, 0.9538, 0.6652], ["O", 0.6168, 0.7023, 0.6058], ["Ti", 0.7083, 0.2457, 0.7376], ["O", 0.7438, 0.3161, 0.5012], ["O", 0.9115, 0.5673, 0.7278], ["Ti", 0.8908, 0.2518, 0.8115], ["Ti", 0.8896, 0.5362, 0.5855], ["O", 0.3444, 0.6607, 0.5951]]}, "definitions": "The barrier for holes is the channel's valence edge less the insulator's, and that for electrons is the insulator's conduction edge less the channel's. By our own rule, the glass's valence edge passes over one filled level for every 20 anions, which in oxides usually puts it 0.2 to 0.7 eV under the highest, and with nitrogen can put it further. Its conduction edge passes over up to as many empty levels that are spread over fewer than ten atoms.", "run_times": ["r²SCAN and HSE06 on the channel's crystal in our DFT code (8 atoms): 41 s on 16 vCPUs (AMD EPYC).", "melt, quench and vibrations of the glass with PET-MAD, 6 runs (110 atoms): 2,311 to 3,301 s each on 4 vCPUs (AMD EPYC).", "r²SCAN relaxation of the glass in our DFT code, 6 runs (110 atoms): 186 to 826 s each on 16 vCPUs (AMD EPYC, Intel Xeon).", "levels of the glass in our DFT code, once with HSE06 and twice with dielectric-dependent PBE0, 6 runs (110 atoms): 238 to 871 s each on 16 vCPUs (AMD EPYC, Intel Xeon).", "melt and quench of the insulator on the channel with PET-MAD, 10 runs (232 atoms): 546 to 1,466 s each on 16 vCPUs (AMD EPYC, Intel Xeon).", "r²SCAN relaxation of the stack in our DFT code, 10 runs (232 atoms): 196 to 830 s each on 16 vCPUs (AMD EPYC, Intel Xeon)."]}